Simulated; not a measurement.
{"formula": "K5Y2Si4O13F", "space_group": "P2_1/m", "property": "point defect", "of": {"defect": "Zr on Y's site", "site": ["Y", "2e", 0.8303, 0.25, 0.6099]}, "method": {"name": "HSE06 supercell at one k-point, with the atoms held where r²SCAN left them after a search in PBEsol, and corrected for its size", "program": "VASP 6.6.1, with our DFT code for the band gap and the permittivities, and pydefect 0.10.1 for the correction"}, "notes": ["Where Zr has a partly filled d or f shell, its levels are less sure, since its structures and spins come from semilocal functionals, and a hybrid too can misplace such a shell.", "Only the nearest neighbours are listed, so longer bonds may be left out.", "The remaining notes are on the crystal's structure and ground state.", "The gap in r²SCAN is typically 20 to 30% too narrow, by our tests."], "caution": "Some of these results are doubtful; see the notes after them.", "values": {"host_band_gap_eV": 6.17, "stable_charges": [1, 0], "further_charges_may_be_stable": true, "transition_levels": [{"charges": "+1/0", "above_valence_band_eV": 5.38, "below_conduction_band_eV": 0.79}]}, "structure": {"cell": {"a": 7.145, "b": 5.779, "c": 17.972, "beta": 92.45}, "sites": [["K", "2e", 0.0246, 0.25, 0.2502], ["K", "2e", 0.2932, 0.25, 0.6838], ["K", "2e", 0.2984, 0.25, 0.4949], ["K", "2e", 0.6284, 0.25, 0.8049], ["K", "2e", 0.7687, 0.25, 0.0107], ["Y", "2e", 0.0944, 0.25, 0.8691], ["Y", "2e", 0.8303, 0.25, 0.6099], ["Si", "2e", 0.2129, 0.25, 0.0766], ["Si", "2e", 0.4615, 0.25, 0.3261], ["Si", "2e", 0.5836, 0.25, 0.168], ["Si", "2e", 0.8362, 0.25, 0.4166], ["O", "2e", 0.1806, 0.25, 0.9865], ["O", "2e", 0.431, 0.25, 0.2343], ["O", "2e", 0.446, 0.25, 0.0917], ["O", "2e", 0.6891, 0.25, 0.3413], ["O", "2e", 0.7195, 0.25, 0.4921], ["O", "4f", 0.0441, 0.5161, 0.5929], ["O", "4f", 0.1268, 0.0179, 0.1126], ["O", "4f", 0.2931, 0.5173, 0.8283], ["O", "4f", 0.3739, 0.0146, 0.3558], ["F", "2e", 0.9592, 0.25, 0.742]], "relaxed_in": "r²SCAN", "starting_structure": "a calculated one from the Materials Project"}, "ground_state": {"method": "r²SCAN", "program": "our DFT code", "energy_above_hull_meV_per_atom": 0, "magnetic_order": "none"}, "notes_on_the_results": {"notes": ["Charges from +1 to −1 were calculated, in a supercell of 100 atoms whose images lie 9.2 Å apart. There, at one mean-value k-point, away from Γ, VASP relaxed 13 defect structures with PBEsol, and then, with r²SCAN, the best at each charge that the defect held. A relaxation stops, often at its first step in the second functional, once it is predicted to gain under 4 meV more in the first or 8 meV in the second, and that gain is counted. One that runs out of steps may have up to 50 meV left. The size correction (after Kumagai and Oba) uses a static permittivity of 8.1 to 11.4 by axis. Of two sites it is on the one that is lowest at a charge of +1, by 0.12 eV in PBEsol. Its other charges were started only there, and on another site its levels may differ.", "VASP then ran HSE06 on two of the defect's structures and on the perfect cell, with the atoms held. Those are the states that were stable in r²SCAN or might become so, with any other spin that lay lowest in PBEsol but that neither of the two could hold, and the hybrid hasn't tested any other charge. The valence-band top is the perfect cell's highest level, moved by r²SCAN's step from its k-point to the true top, and the gap of 6.2 eV is HSE06's by our DFT code.", "As the Fermi level rises through the gap, the defect's charge goes from +1 to 0. (+1/0) lies 5.38 eV above the valence-band top and 0.79 eV below the conduction-band bottom. No negative state was found to be stable in the gap (but no starting structure put a second electron into the first one's distortion).", "Counting from the valence-band top, the study from r²SCAN's energies, in the same gap, has (+1/0) at 4.26 eV. That study's energy at a charge of 0 isn't plain r²SCAN's, whose self-interaction tends to spread a carrier. The trapped electron's energy is taken from its orbital, as calculated in the same structure without that carrier. Not all of that study's levels are settled.", "At a charge of +1, it has 5 O at 2.05 to 2.13 Å and 1 F at 2.23 Å, where Y had 5 O at 2.20 to 2.23 Å and 1 F at 2.51 Å. At a charge of 0, with one unpaired electron and 91% of the atoms' spin on one Zr, it has 5 O at 2.11 to 2.21 Å and 1 F at 2.46 Å, where Y had 5 O at 2.20 to 2.23 Å and 1 F at 2.51 Å.", "With self-interaction taken out, the study in r²SCAN traps an electron 1.92 eV from the conduction-band bottom, at a charge of 0. Methods can differ by half an eV or more on such a carrier, even on one structure.", "HSE06 often makes so wide a gap too narrow, by a few tenths of an eV or, in the widest, by over 2 eV, so levels may lie further from one edge or both than is given, and one just inside the true gap may be missed."], "on_the_method": {"known_error": "Twenty donors' levels were 0.13 eV from measured ones on average, but the eight deeper than 0.1 eV were 0.3 off and the worst 1.2."}}, "run_times": {"this_property": ["Our DFT code, r²SCAN single point (50 atoms, 12 k-points): 25 s on 4 vCPUs (AMD EPYC).", "Our DFT code, HSE06 single point (50 atoms, 8 k-points): 61 s on 32 vCPUs (AMD EPYC).", "Our DFT code, r²SCAN single point with band energies (50 atoms, 24 k-points, bands at 4 k-points): 12 s on 16 vCPUs (AMD EPYC).", "Our DFT code, r²SCAN DFPT Γ-point phonons, permittivity and Born charges with their ground state (50 atoms, 12 k-points, further k-points of its own for the field's response): 2.6 min on 16 vCPUs (AMD EPYC).", "pydefect, finite-size charge corrections, 19 runs: 2 to 3 s each on 4 vCPUs, summing to 42 s.", "Its runs, timed or not, include those on the perfect crystal, and the semilocal search for the defect's structures."]}}